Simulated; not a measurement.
{"what": "The least recoil energy that knocks HfCl off a surface, as in sputtering and in the ion step of plasma atomic layer etching", "surface": "amorphous HfO₂ with 6.7 OH per nm², then modified (added HCl: 1 in the cell, or 0.8 per nm²)", "kick": "It's given to the group HfCl, led by its Hf, along the outward normal. All its atoms get the same velocity, whereas a real collision usually hits one. Of a recoil of the Hf alone, only 83% would be the motion of the group as a whole, so its threshold could be quite different.", "series": "Other records change the material, its ending, the modifier, its coverage, the kicked atoms or the angle.", "method": "Born–Oppenheimer molecular dynamics in plane-wave PAW DFT, with r²SCAN in VASP, a cutoff of 400 eV and no dipole correction. It has Γ alone, Gaussian smearing of 0.08 eV, whose free energy it follows, and the PAW files Cl, H, Hf_pv and O.", "search": "The kicked atoms are given one common velocity, and the rest start still, at 0 K. Velocity Verlet moves them on VASP's forces, with no thermostat and a time step that keeps each move under about 0.1 Å. As bonds stretch, the electrons are solved again from spin-polarised starts, and a lower state is taken. A trial near the threshold then goes back to about where that state became the lower. The energy that it still gains is added to the outward motion of the kicked atoms and their ligands. A trial ends once the leading atom has turned back, or has come clear, with whatever it carries, by 2.5 Å more than the covalent radii's sum and at least 4 Å, or by 0.8 Å less once it's over the whole slab and pulled by under 0.2 eV/Å. One that does neither in 1.6 ps or 700 steps, or that nears the slab's next image, counts as not leaving. One that is clear counts as leaving if it has energy to spare. That is its kinetic energy along the normal, less the binding that remains and the numerical drift of the total energy, of which a hot molecule, or one with atoms that weren't kicked, is charged only its rise's share. The binding comes from the slab and the fragment calculated apart, each neutral and as it stands. Kicks are tried until one that takes it off and one that doesn't lie within 6%. That assumes that a stronger kick never does less, which can fail where the atom runs into others or can take them with it. Where that seemed likely, a weaker kick was tried too.", "limits": "This is one site and one direction, and counts only the first flight. What leaves is taken to be neutral, and the electrons stay in their lowest state that was found. Their total spin is free to change, which a real flight may be too quick for, and would then cost more. There are no vibrations, which would spread the threshold, and no spin–orbit coupling, which would lower it for a heavy open-shell atom. It isn't the ion energy at which sputtering begins, since an ion passes on only part of its energy, and that has to be turned outwards.", "check_against_measurements": "Three thresholds in r²SCAN were checked against electron-beam damage. A threshold's largest part is the energy to free an atom, which was checked by 24 elements' cohesive energies, without zero-point or spin–orbit terms. In r²SCAN those are a mean of 0.36 eV (6%) off, and the differences between elements 0.51 eV (25%), of which 94% have the right sign. The three thresholds meet the marks that were set beforehand, and those differences miss theirs, of 20%. Neither check has a surface of this sort, so it's unchecked.", "slab": "Hf₂₈ClH₁₅O₆₃, over 119 Å². The slab was cut from a glass that the learned potential PET-MAD-S 1.6 quenched from the melt, and that r²SCAN+rVV10 relaxed to zero stress. Its lower part is held, and carries three split water molecules. That potential placed the water, and annealed the slab, and r²SCAN+rVV10 then chose among several forms. Of the surface before its modification: This is one patch of 1.2 nm² of one glass, whose sites differ from each other and from other patches'. The modified layer is the lowest, in r²SCAN+rVV10 in our DFT code, of those that learned potentials proposed after 4,233 trial structures. A plasma leaves a layer that is less ordered, and often thicker. Its lattice is r²SCAN+rVV10's, from our DFT code. Its free atoms were relaxed in r²SCAN in VASP, to a largest force of 0.02 eV/Å.", "threshold_in_r²SCAN": {"eV": 19.9, "between_eV": [19.48, 20.41], "found": "as the middle of those two kicks, to within 2.3%", "the_Hf_leaves_just_above_it_as": "HfClO(OH)", "note": "After a kick of 19.48 eV, HfClO(OH) turns back, with any bonds to the slab stretched far or broken. It then still has 1.4 eV of sideways motion, and wasn't followed further, so it might bounce off, and a kick under this threshold remove it in the end."}, "the_kicked_atoms": {"about": "In r²SCAN, before the kick. Bonds are judged by distance, up to 1.25 times the covalent radii's sum, but none is counted between a compound's cations, and only one for an H on a non-metal. Bader's charges scatter by about 0.1 e between like atoms.", "kicked_mass_Da": 213.9, "depth_of_the_Hf_under_the_highest_atom_Å": 3.26, "bonds_to_the_rest_Å": {"Hf–O": [2.03, 2.06, 2.09, 2.13, 2.15, 2.66]}, "bonds_within_the_group_Å": {"Hf–Cl": [2.61]}, "in_the_way": "They're 2.15 Å apart at rest, and their covalent radii sum to 2.41. That atom is carried off too.", "Bader_charges_e": {"the_kicked_Hf": 2.62, "the_whole_group": 1.87, "mean_of_the_atoms_that_hold_it": {"O": -1.3}}, "the_slab's_gap_on_these_k_points_eV": 4.23}, "frozen_removal_energy": {"about": "The energy to take the kicked atoms far away with every atom frozen, theirs and the slab's, as single points on the r²SCAN structure. The slab and the free atoms are each neutral, and each the lowest that a few starting spins led to. The other methods start from r²SCAN's electronic states, and only rVV10 has long-range dispersion. Nothing relaxes, so it's more than a desorption energy.", "eV": {"r²SCAN": 21.04, "r²SCAN+rVV10": 21.5, "PBEsol": 20.88, "RPBE": 18.47, "HSE06": 21.03}, "the_methods": "agree that it costs energy", "spread_eV": 3.03, "spread_%_of_r²SCAN's": 14.4, "moments_in_r²SCAN_μB": {"free HfCl": 1, "the slab that is left": 3.0}}, "trials_in_r²SCAN": [{"kick_eV": 17.74, "outcome": "the Hf turned back", "after_fs": 446, "steps_calculated": 299, "highest_rise_of_the_group's_centre_Å": 5.04, "drift_of_the_total_energy_%_of_the_kick": 6.0}, {"kick_eV": 19.48, "outcome": "the Hf turned back, while still moving fast sideways", "after_fs": 544, "steps_calculated": 368, "highest_rise_of_the_group's_centre_Å": 6.36, "drift_of_the_total_energy_%_of_the_kick": 5.6}, {"kick_eV": 20.41, "outcome": "HfClO(OH) leaves", "after_fs": 350, "steps_calculated": 235, "highest_rise_of_the_group's_centre_Å": 6.74, "binding_that_remains_eV": 0.34, "spare_eV": 1.13, "drift_of_the_total_energy_%_of_the_kick": 3.9}, {"kick_eV": 21.38, "outcome": "HfClO(OH) leaves", "after_fs": 237, "steps_calculated": 197, "highest_rise_of_the_group's_centre_Å": 5.85, "kinetic_energy_along_the_normal_eV": 4.1, "binding_that_remains_eV": 0.28, "spare_eV": 3.52, "drift_of_the_total_energy_%_of_the_kick": 4.3}, {"kick_eV": 29.76, "outcome": "HfClO(OH) leaves", "after_fs": 196, "steps_calculated": 175, "highest_rise_of_the_group's_centre_Å": 6.51, "kinetic_energy_along_the_normal_eV": 9.71, "binding_that_remains_eV": -0.03, "spare_eV": 9.39, "drift_of_the_total_energy_%_of_the_kick": 2.8}], "the_slowest_flight_that_left": {"about": "In r²SCAN, after the kick of 20.41 eV. The rise, the kinetic energy and the pull are along the normal, for the centre of mass of the kicked atoms with any ligands that hung on them, less any that have broken away. Their moment is that within the PAW spheres, which hold only part of it.", "columns": ["fs", "rise_Å", "kinetic_energy_eV", "the_cell's_potential_energy_eV", "pull_back_eV_per_Å", "moment_μB"], "rows": [[13.3, 0.56, 17.71, 2.39, 8.04, 0.0], [25.3, 1.01, 13.91, 4.85, 8.28, 0.0], [41.8, 1.54, 9.69, 7.38, 7.37, 0.0], [59.8, 2.03, 7.02, 8.75, 2.0, 0.0], [79.3, 2.52, 6.55, 10.43, 3.24, 0.0], [101.8, 3.02, 4.68, 11.08, 2.18, 0.0], [125.8, 3.5, 4.24, 12.11, 3.05, 0.0], [154.3, 4.02, 3.73, 11.88, -2.16, 0.0], [182.8, 4.52, 2.75, 12.73, 1.55, 0.0], [212.8, 5.0, 2.68, 13.66, 2.91, 0.0], [245.8, 5.51, 2.54, 14.41, 4.67, 0.0], [283.3, 6.01, 1.83, 15.36, 4.84, 0.0], [328.33, 6.51, 1.1, 15.67, 1.21, 0.0]], "hardest_pull_eV_per_Å": 8.51, "at_a_rise_of_Å": 0.79, "as_HfClO(OH)_comes_clear": {"angle_from_the_normal_deg": 24, "kinetic_energy_of_its_sideways_motion_eV": 0.35, "kinetic_energy_of_its_rotation_and_vibration_eV": 0.97, "kinetic_energy_of_the_slab_eV": 2.88, "largest_move_of_an_atom_of_the_slab_Å": 4.61}}, "tests_of_the_method": {"The frozen removal energy in r²SCAN on a shifted 2×2 mesh": {"eV": 21.04, "difference_eV": 0.0, "difference_%": 0.0}}, "structure": {"about": "In Å, with atoms counted from 0.", "cell": [[11.045, 0.0, 0.0], [-0.301, 10.819, 0.0], [0.0, 0.0, 26.6]], "symbols": ["O", "O", "O", "Hf", "Hf", "O", "O", "O", "Hf", "O", "Hf", "Hf", "O", "O", "O", "O", "O", "Hf", "O", "Hf", "Hf", "O", "O", "O", "O", "O", "O", "Hf", "O", "O", "Hf", "O", "Hf", "Hf", "O", "Hf", "O", "O", "O", "Hf", "O", "H", "H", "O", "H", "H", "O", "H", "H", "O", "Hf", "O", "O", "O", "O", "O", "Hf", "Hf", "O", "O", "Hf", "O", "O", "Hf", "O", "O", "O", "O", "Hf", "O", "Hf", "O", "Hf", "O", "O", "O", "O", "Hf", "O", "Hf", "O", "Hf", "Hf", "O", "O", "O", "O", "Hf", "O", "O", "O", "O", "Hf", "O", "O", "O", "O", "H", "H", "H", "Cl", "H", "H", "H", "H", "H", "H"], "positions": [[4.261, 1.958, 4.916], [9.528, 8.735, 4.066], [10.165, 4.413, 4.75], [1.026, 4.792, 4.981], [-0.088, 9.996, 4.558], [4.146, 7.474, 2.655], [6.901, 8.256, 4.61], [1.971, 3.436, 3.627], [3.057, 7.979, 4.209], [5.046, 4.194, 6.951], [2.333, 1.742, 4.914], [5.618, 2.347, 6.356], [9.872, 0.572, 5.287], [7.57, 2.533, 5.751], [1.544, 9.102, 3.87], [0.983, 5.385, 6.872], [2.018, 6.307, 4.3], [8.725, 8.243, 5.782], [9.403, 6.454, 6.39], [8.717, 4.309, 6.109], [5.617, 9.168, 6.042], [10.53, 9.066, 6.431], [4.279, 2.08, 8.061], [5.564, 0.263, 6.567], [1.72, 0.124, 5.932], [3.958, 7.954, 6.117], [6.887, 7.56, 6.973], [8.797, 1.012, 6.78], [7.66, 9.826, 6.836], [9.74, 2.813, 7.216], [-0.152, 6.857, 7.828], [7.726, 4.499, 7.956], [0.732, 10.249, 7.7], [0.517, 3.438, 7.92], [1.548, 3.061, 6.13], [6.206, 5.764, 7.69], [1.466, 8.172, 7.661], [6.846, 1.814, 8.203], [5.192, 9.052, 8.168], [3.387, 7.977, 8.179], [6.962, 5.309, 5.578], [6.879, 6.044, 4.958], [6.892, 8.544, 3.691], [1.034, 0.885, 3.479], [0.503, 1.544, 3.021], [2.618, 3.776, 3.006], [4.565, 9.685, 4.312], [4.377, 10.627, 4.22], [3.936, 6.808, 2.0], [4.213, 6.125, 8.382], [4.048, 3.937, 8.804], [9.405, 8.115, 8.812], [9.952, 0.19, 8.234], [10.324, 5.037, 8.593], [5.765, 4.422, 9.866], [2.75, 10.121, 8.546], [5.26, 0.323, 8.671], [7.397, 8.715, 8.774], [0.968, 1.486, 8.329], [3.957, 2.942, 10.757], [7.438, 3.134, 9.602], [-0.012, 3.134, 10.211], [0.409, 6.833, 9.927], [4.98, 4.645, 11.9], [6.881, 6.828, 9.348], [0.385, 9.9, 9.7], [4.34, 0.166, 10.458], [6.719, 10.439, 9.606], [10.744, 1.055, 9.961], [8.371, 4.697, 10.656], [10.328, 5.114, 10.579], [8.824, 1.795, 10.193], [2.194, 10.054, 10.682], [2.112, 3.972, 9.16], [6.391, 1.894, 10.906], [7.88, 8.584, 10.941], [3.025, 8.061, 10.279], [10.104, 8.596, 10.763], [6.895, 5.228, 12.755], [7.522, 6.553, 11.208], [5.456, 2.957, 13.144], [7.832, 0.378, 11.306], [4.602, 1.397, 12.009], [1.579, 1.197, 10.987], [9.503, 10.513, 11.28], [5.858, 10.815, 12.594], [0.845, 4.955, 11.85], [1.908, 3.282, 11.153], [9.534, 6.774, 11.619], [3.237, 5.277, 11.265], [3.01, 10.614, 12.65], [0.903, 8.651, 11.807], [1.872, 6.83, 11.457], [2.581, 7.052, 13.356], [2.829, 2.559, 12.952], [5.455, 6.72, 11.66], [4.129, 5.218, 13.839], [4.759, 5.294, 14.565], [2.313, 10.864, 13.273], [2.357, 7.822, 13.888], [8.447, 1.939, 13.3], [5.538, 9.939, 12.844], [4.844, 7.208, 11.08], [3.495, 6.067, 13.776], [7.525, 4.521, 12.972], [6.406, 2.76, 13.317], [3.043, 3.128, 13.705]], "held_atoms": [0, 1, 2, 3, 4, 5, 6, 7, 8, 9, 10, 11, 12, 13, 14, 15, 16, 17, 18, 19, 20, 21, 22, 23, 24, 25, 26, 27, 28, 29, 30, 31, 32, 33, 34, 35, 36, 37, 38, 39, 40, 41, 42, 43, 44, 45, 46, 47, 48], "kicked_atoms": [81, 100], "direction_of_the_kick": [0, 0, 1], "moves_of_over_0.2_Å_by_the_end_of_the_trial_at_20.41_eV": {"Hf 63": [0.19, -0.25, -0.04], "O 66": [0.02, -0.03, 0.34], "O 67": [-0.25, 0.01, -0.1], "O 74": [-2.06, -1.47, 3.85], "O 75": [0.43, -0.05, -0.04], "Hf 77": [0.17, -0.23, -0.06], "O 78": [0.23, -0.46, -0.16], "O 80": [0.35, -0.58, -0.28], "Hf 81": [-0.73, 0.01, 6.69], "Hf 82": [-0.3, -0.42, 1.09], "O 83": [-0.02, 0.03, 0.22], "O 84": [-3.19, 2.33, 6.15], "O 85": [2.85, 0.21, 4.93], "Hf 87": [0.16, -0.11, 0.12], "O 88": [0.2, -0.21, 0.08], "O 89": [0.32, 0.17, -0.01], "O 90": [-0.08, -0.58, 0.11], "O 91": [-0.05, -0.25, 0.16], "O 93": [0.11, -0.44, 0.24], "O 94": [-0.04, 0.04, 0.25], "O 95": [0.3, -0.12, 0.36], "O 96": [0.24, -0.55, -0.12], "H 97": [0.08, -0.95, -0.07], "H 98": [0.48, -1.13, 0.39], "H 99": [-0.34, -1.27, 0.41], "Cl 100": [-1.23, -0.98, 6.98], "H 101": [4.0, 1.3, 5.12], "H 102": [0.23, -0.12, 0.46], "H 104": [0.33, -0.38, -0.3], "H 105": [0.04, -0.06, 0.22], "H 106": [-0.07, 0.2, 0.11]}}, "run_times": ["r²SCAN relaxation in VASP (107 atoms): 502 s on 32 vCPUs (AMD EPYC).", "single point in VASP (r²SCAN), 7 runs (102 to 107 atoms): 115 to 1,254 s each on 32 vCPUs (AMD EPYC, Intel Xeon).", "single points of a free atom or molecule in VASP, in several spin states (r²SCAN), 4 runs (2 to 5 atoms): 122 to 259 s each on 16 vCPUs (AMD EPYC, Intel Xeon).", "a leg of a r²SCAN trajectory in VASP, 20 runs (107 atoms): 188 to 4,920 s each on 32 vCPUs (AMD EPYC, Intel Xeon).", "single points in VASP (r²SCAN, r²SCAN+rVV10, PBEsol, RPBE), 2 runs (105 to 107 atoms): 237 to 900 s each on 32 vCPUs (AMD EPYC).", "single points of a free atom or molecule in VASP, in several spin states (r²SCAN, r²SCAN+rVV10, PBEsol, RPBE) (2 atoms): 183 s on 16 vCPUs (Intel Xeon).", "r²SCAN single point in VASP, with Bader's charges by critic2 (107 atoms): 129 s on 32 vCPUs (AMD EPYC).", "single points in VASP (r²SCAN, HSE06), 2 runs (105 to 107 atoms): 999 to 1,779 s each on 32 vCPUs (AMD EPYC).", "single points of a free atom or molecule in VASP, in several spin states (r²SCAN, HSE06) (2 atoms): 210 s on 16 vCPUs (AMD EPYC)."]}